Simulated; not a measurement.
{"formula": "Tl2AgNpBr8", "space_group": "P2/m", "property": "Mössbauer parameters", "of": {"nucleus": "237Np"}, "method": {"name": "r²SCAN", "program": "dft", "known_error": "In our tests its isomer shifts missed 6 measured ones by 6 mm/s on average, of a range of 92."}, "notes": ["The parameters are for atoms at rest. They are calculated with harder PAW data than usual. Velocities are for the γ ray of 59.54 keV. They are calculated without the U, on the structure and in the magnetic order that r²SCAN+U gave. The coupling is eQVzz, for the ground level's tabulated quadrupole moment Q of +3886 mb (Stone, IAEA, INDC(NDS)-0833, 2021).", "The isomer shift is against NpAl₂, from the density at the nucleus by a straight line that is fitted to the measured shifts of 6 sites. So few sites, of which only one is in a metal, make the known error itself unsure. The one of Np(VI) was missed by 16 mm/s when it was left out of the fit. We haven't compared this nucleus's calculated couplings with measured ones.", "Spin–orbit coupling is left out, which can move the gradients at and beside Tl and Np. In our tests it moved some heavy elements' by next to nothing, and Bi's in Bi₂Se₃ by over half.", "The gradients are those of the magnetic state, whose order, uneven filling of the orbitals or slight distortion can give a site a gradient or an asymmetry that the structure's symmetry forbids.", "The remaining notes are on the crystal's structure and ground state.", "The ground state's moments on neptunium are the spins alone, without the orbital moments that spin–orbit coupling brings. The real moments on neptunium, and their order, may be quite different, or they may vanish.", "r²SCAN+U can choose the wrong magnetic order, or give one to a crystal that really has none."], "caution": "The crystal's structure or ground state is in some doubt; see the notes after the results.", "structure": {"cell": {"a": 6.866, "b": 8.51, "c": 7.317, "beta": 92.09}, "sites": [["Tl", "2i", 0, 0.2301, 0], ["Ag", "1g", 0.5, 0, 0.5], ["Np", "1h", 0.5, 0.5, 0.5], ["Br", "2m", 0.2865, 0, 0.2027], ["Br", "2n", 0.2814, 0.5, 0.1744], ["Br", "4o", 0.2638, 0.2637, 0.637]], "relaxed_in": "r²SCAN+U (U = 1 eV on Np)", "starting_structure": "a calculated one from the Alexandria database"}, "values": {"sites": {"Np": {"isomer_shift_mm_per_s": -1, "quadrupole_coupling_mm_per_s": null}}}, "ground_state": {"method": "r²SCAN+U", "program": "dft", "energy_above_hull_meV_per_atom": 81, "magnetic_order": "ferromagnetic", "kind_of_order_is_decided_in_this_method": false}, "notes_on_the_results": {"notes": ["At Np the calculation gives a quadrupole coupling eQVzz of −4.01 mm/s, from Vzz = −2.05 towards a neighbouring Br and η = 0.81, with Vzz in 10²¹ V/m².", "No quadrupole coupling is given as a value, since the f shell may be partly filled, and this calculation can't be relied on for which of its orbitals are filled.", "No hyperfine field is given, since at Np it usually comes mostly from the 5f electrons' orbital moment, which needs spin–orbit coupling.", "The remaining notes are on the crystal's structure and ground state.", "The magnetic order is undecided, since the lowest states are too close to rank with confidence.", "The electrons with a U may settle in several states, and this is the lowest that a search found in this cell.", "The ground state's Fermi level lies about 0.5 eV below a gap of about 0.7 eV, with 1 hole between them for every 12 atoms.", "The crystal comes out as a metal with its U, which suits insulators: a U favours moments, and an order of charges or orbitals that would open a gap can be missed."]}, "run_times": {"this_property": ["r²SCAN single point (12 atoms, 24 k-points, spin-polarised): 2.1 min on 4 vCPUs (Intel Xeon).", "r²SCAN single point (12 atoms, 200 k-points, spin-polarised): 3.0 min on 16 vCPUs (Intel Xeon).", "r²SCAN single point with electric field gradients, 2 runs (12 atoms, spin-polarised, 800 eV cutoff): 8.0 min (200 k-points) and 11 min (450 k-points) on 16 vCPUs (Intel Xeon).", "Together these used 5.9 vCPU-hours."]}}